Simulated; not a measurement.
{"series": "Wet etching of InCl₂(H₂O)–PH₂, with 3 further water molecules", "what_changes": "the etchant", "about": "These values are gathered from the members' own records, and the series may have further members that aren't given here. A pair of members is compared in the methods that have both. The methods disagree on it if two put it in opposite orders, each by more than any stated margin, and it's otherwise too close to tell if one is within that margin. Signs are counted likewise. A percentage is null where the mean size is within the margin. Agreement between methods doesn't show that they're right.", "quantities": [{"quantity": "the free-energy barrier at 25 °C, in kJ/mol, as the largest rise from the separate reactants, their complex or an intermediate", "methods_and_checks": ["Each cluster is a free molecule, whose name gives the bond that breaks after a dash, or as atoms 1 and 2 of its SMILES, and one step's rate isn't a film's etch rate. The functionals' values are def2-TZVPD single points by PySCF 2.15.1, in SMD water unless another continuum is named, on B3LYP-D4's structures, which a learned potential proposed, and with B3LYP-D4's vibrations. Any CCSD(T) is Psi4 1.11's DLPNO, with MP2's correction to the basis limit and ωB97M-V's solvation. The separate reactants are the cluster alone, and the etchant with its waters, each at 1 mol/L but for water, which is pure. Every method's barrier is along the path whose top is the lowest found by ωB97M-V, though it may start from a minimum beside that path, and every method's highest free energy is on that same path, which needn't be the lowest by the other methods. These calculations missed their check against measurements. ωB97M-V's barriers are 13 kJ/mol (17%) off on average for molecules in water, and order 49 of 53 clearly different pairs rightly, but its differences are about as far off as the measured ones are large. Against films' etch rates it's 27 kJ/mol (30%) off for Si, Ge and their compounds, and 44 (54%) too low for metals' oxides. It orders only 24 of 35 clear pairs of films rightly, and wrongly makes nitride faster than silica in dilute HF, and Ge slower than Si in H₂O₂.", "A metal starts with at most four neighbours here, fewer than it has in many solids, and so may react far more easily than its film. Its levels include its uptake of water, which is taken to be fast, so they aren't like for like with a nonmetal's. It can take up only the case's own few waters, which it shares with any second metal, so it may still have too few.", {"for": ["OH⁻", "H₃O⁺ (hydrolysis)"], "about": "Water's own path also runs in such a bath, so a barrier above water's doesn't mean that this etchant slows the step."}, {"for": ["HCl", "HBr"], "about": "The etchant's parts start together, and the cost of bringing them together from a dilute bath is left out."}, {"for": ["H₂O₂, as an oxidant"], "about": "In our oxidations by peroxides, ωB97M-V is on average 14 kJ/mol (about 12% of the barrier) above CCSD(T) at 100 highest saddles whose O–O is over 1.7 Å, by up to 49, but on average level with it at 292 shorter ones. So a barrier with a long O–O is probably too high, and its choice between two mechanisms with unlike O–O lengths is unreliable."}, {"for": ["H₂O₂, as an oxidant", "Br₂, as an oxidant"], "about": "The products' complex is the lowest oxidised form that was found, which may lie further steps beyond the last saddle."}], "members": [{"member": "water", "note": "Hydrolysis.", "ωB97M-V": 85.8, "PBE0-D3(BJ)": 66.9, "r²SCAN-D4": 62.1, "LC-ωPBE-D3(BJ)": 65.6, "ωB97M-V in C-PCM": 79.5}, {"member": "OH⁻", "note": "Hydrolysis.", "ωB97M-V": 101.6, "PBE0-D3(BJ)": 95.3, "r²SCAN-D4": 82.7, "LC-ωPBE-D3(BJ)": 90.9, "ωB97M-V in C-PCM": 97.3}, {"member": "H₃O⁺ (hydrolysis)", "note": "Hydrolysis.", "ωB97M-V": 67.0, "PBE0-D3(BJ)": 57.7, "r²SCAN-D4": 51.9, "LC-ωPBE-D3(BJ)": 53.9, "ωB97M-V in C-PCM": 59.7}, {"member": "HF", "note": "Binding first. Its record lists a doubt.", "ωB97M-V": 61.0, "PBE0-D3(BJ)": 62.8, "r²SCAN-D4": 47.0, "LC-ωPBE-D3(BJ)": 49.4, "ωB97M-V in C-PCM": 53.0}, {"member": "H₃PO₄", "note": "Binding first.", "ωB97M-V": 59.9, "PBE0-D3(BJ)": 50.6, "r²SCAN-D4": 48.0, "LC-ωPBE-D3(BJ)": 44.9, "ωB97M-V in C-PCM": 64.9}, {"member": "HCl", "note": "Binding first. Its zero leaves out the coming together of Cl⁻ and H₃O⁺ from a dilute bath, whose free energy is +22 kJ/mol by ωB97M-V at 1 mol/L, from three waters round each.", "ωB97M-V": 49.0, "PBE0-D3(BJ)": 41.5, "r²SCAN-D4": 40.5, "LC-ωPBE-D3(BJ)": 35.1, "ωB97M-V in C-PCM": 45.3}, {"member": "HBr", "note": "Binding first. Its zero leaves out the coming together of Br⁻ and H₃O⁺ from a dilute bath, whose free energy is +25 kJ/mol by ωB97M-V at 1 mol/L, from three waters round each. Its record lists a doubt.", "ωB97M-V": 46.7, "PBE0-D3(BJ)": 41.0, "r²SCAN-D4": 36.9, "LC-ωPBE-D3(BJ)": 36.6, "ωB97M-V in C-PCM": 42.7}, {"member": "H₂O₂, as an oxidant", "note": "Oxidation in several steps.", "ωB97M-V": 110.9, "PBE0-D3(BJ)": 104.7, "r²SCAN-D4": 68.8, "LC-ωPBE-D3(BJ)": 126.0, "ωB97M-V in C-PCM": 93.4}, {"member": "Br₂, as an oxidant", "note": "Oxidation in several steps. Its record lists a doubt.", "ωB97M-V": 17.8, "PBE0-D3(BJ)": 20.7, "r²SCAN-D4": 21.3, "LC-ωPBE-D3(BJ)": 18.2, "ωB97M-V in C-PCM": 18.5}], "agreement": {"margin": 4.0, "all methods": {"on_each_member's_sign": {"agree": 9, "disagree": 0}, "on_each_pair's_order": {"agree": 31, "disagree": 4, "too_close_to_tell": 1}}, "PBE0-D3(BJ) against ωB97M-V": {"on_each_member's_sign": {"agree": 9, "disagree": 0}, "on_each_pair's_order": {"agree": 33, "disagree": 1, "too_close_to_tell": 2}, "mean_difference": -6.5, "mean_absolute_difference_as_percent_of_the_mean_size": 11.3, "mean_absolute_difference_in_changes_between_members_as_percent_of_their_mean_size": 20.9}, "r²SCAN-D4 against ωB97M-V": {"on_each_member's_sign": {"agree": 9, "disagree": 0}, "on_each_pair's_order": {"agree": 32, "disagree": 1, "too_close_to_tell": 3}, "mean_difference": -15.6, "mean_absolute_difference_as_percent_of_the_mean_size": 24.6, "mean_absolute_difference_in_changes_between_members_as_percent_of_their_mean_size": 40.4}, "LC-ωPBE-D3(BJ) against ωB97M-V": {"on_each_member's_sign": {"agree": 9, "disagree": 0}, "on_each_pair's_order": {"agree": 34, "disagree": 0, "too_close_to_tell": 2}, "mean_difference": -8.79, "mean_absolute_difference_as_percent_of_the_mean_size": 18.4, "mean_absolute_difference_in_changes_between_members_as_percent_of_their_mean_size": 32.0}, "ωB97M-V in C-PCM against ωB97M-V": {"on_each_member's_sign": {"agree": 9, "disagree": 0}, "on_each_pair's_order": {"agree": 32, "disagree": 1, "too_close_to_tell": 3}, "mean_difference": -5.04, "mean_absolute_difference_as_percent_of_the_mean_size": 9.5, "mean_absolute_difference_in_changes_between_members_as_percent_of_their_mean_size": 20.3}}}, {"quantity": "the path's highest free energy above the separate reactants at 25 °C, in kJ/mol", "methods_and_checks": ["Each cluster is a free molecule, whose name gives the bond that breaks after a dash, or as atoms 1 and 2 of its SMILES, and one step's rate isn't a film's etch rate. The functionals' values are def2-TZVPD single points by PySCF 2.15.1, in SMD water unless another continuum is named, on B3LYP-D4's structures, which a learned potential proposed, and with B3LYP-D4's vibrations. Any CCSD(T) is Psi4 1.11's DLPNO, with MP2's correction to the basis limit and ωB97M-V's solvation. The separate reactants are the cluster alone, and the etchant with its waters, each at 1 mol/L but for water, which is pure. Every method's barrier is along the path whose top is the lowest found by ωB97M-V, though it may start from a minimum beside that path, and every method's highest free energy is on that same path, which needn't be the lowest by the other methods. These calculations missed their check against measurements. ωB97M-V's barriers are 13 kJ/mol (17%) off on average for molecules in water, and order 49 of 53 clearly different pairs rightly, but its differences are about as far off as the measured ones are large. Against films' etch rates it's 27 kJ/mol (30%) off for Si, Ge and their compounds, and 44 (54%) too low for metals' oxides. It orders only 24 of 35 clear pairs of films rightly, and wrongly makes nitride faster than silica in dilute HF, and Ge slower than Si in H₂O₂.", "A metal starts with at most four neighbours here, fewer than it has in many solids, and so may react far more easily than its film. Its levels include its uptake of water, which is taken to be fast, so they aren't like for like with a nonmetal's. It can take up only the case's own few waters, which it shares with any second metal, so it may still have too few.", {"for": ["OH⁻", "H₃O⁺ (hydrolysis)"], "about": "Water's own path also runs in such a bath, so a barrier above water's doesn't mean that this etchant slows the step."}, {"for": ["HCl", "HBr"], "about": "The etchant's parts start together, and the cost of bringing them together from a dilute bath is left out."}, {"for": ["H₂O₂, as an oxidant"], "about": "In our oxidations by peroxides, ωB97M-V is on average 14 kJ/mol (about 12% of the barrier) above CCSD(T) at 100 highest saddles whose O–O is over 1.7 Å, by up to 49, but on average level with it at 292 shorter ones. So a barrier with a long O–O is probably too high, and its choice between two mechanisms with unlike O–O lengths is unreliable."}, {"for": ["H₂O₂, as an oxidant", "Br₂, as an oxidant"], "about": "The products' complex is the lowest oxidised form that was found, which may lie further steps beyond the last saddle."}], "members": [{"member": "water", "ωB97M-V": 85.8, "PBE0-D3(BJ)": 66.2, "r²SCAN-D4": 62.1, "LC-ωPBE-D3(BJ)": 65.6, "ωB97M-V in C-PCM": 79.5}, {"member": "OH⁻", "ωB97M-V": 61.3, "PBE0-D3(BJ)": 54.9, "r²SCAN-D4": 41.9, "LC-ωPBE-D3(BJ)": 52.0, "ωB97M-V in C-PCM": 39.4}, {"member": "H₃O⁺ (hydrolysis)", "ωB97M-V": 67.0, "PBE0-D3(BJ)": 57.7, "r²SCAN-D4": 51.9, "LC-ωPBE-D3(BJ)": 53.9, "ωB97M-V in C-PCM": 59.7}, {"member": "HF", "ωB97M-V": 61.0, "PBE0-D3(BJ)": 62.8, "r²SCAN-D4": 47.0, "LC-ωPBE-D3(BJ)": 49.4, "ωB97M-V in C-PCM": 51.3}, {"member": "H₃PO₄", "ωB97M-V": 55.7, "PBE0-D3(BJ)": 36.1, "r²SCAN-D4": 35.3, "LC-ωPBE-D3(BJ)": 35.5, "ωB97M-V in C-PCM": 50.9}, {"member": "HCl", "ωB97M-V": 33.0, "PBE0-D3(BJ)": 23.2, "r²SCAN-D4": 23.1, "LC-ωPBE-D3(BJ)": 25.7, "ωB97M-V in C-PCM": 24.3}, {"member": "HBr", "ωB97M-V": 35.9, "PBE0-D3(BJ)": 24.1, "r²SCAN-D4": 24.5, "LC-ωPBE-D3(BJ)": 26.5, "ωB97M-V in C-PCM": 27.9}, {"member": "H₂O₂, as an oxidant", "ωB97M-V": 110.9, "PBE0-D3(BJ)": 104.7, "r²SCAN-D4": 68.8, "LC-ωPBE-D3(BJ)": 126.0, "ωB97M-V in C-PCM": 93.4}, {"member": "Br₂, as an oxidant", "ωB97M-V": 17.8, "PBE0-D3(BJ)": 20.7, "r²SCAN-D4": 18.7, "LC-ωPBE-D3(BJ)": 16.6, "ωB97M-V in C-PCM": 5.8}], "agreement": {"margin": 4.0, "all methods": {"on_each_member's_sign": {"agree": 9, "disagree": 0}, "on_each_pair's_order": {"agree": 27, "disagree": 2, "too_close_to_tell": 7}}, "PBE0-D3(BJ) against ωB97M-V": {"on_each_member's_sign": {"agree": 9, "disagree": 0}, "on_each_pair's_order": {"agree": 29, "disagree": 1, "too_close_to_tell": 6}, "mean_difference": -8.67, "mean_absolute_difference_as_percent_of_the_mean_size": 16.5, "mean_absolute_difference_in_changes_between_members_as_percent_of_their_mean_size": 28.2}, "r²SCAN-D4 against ωB97M-V": {"on_each_member's_sign": {"agree": 9, "disagree": 0}, "on_each_pair's_order": {"agree": 34, "disagree": 0, "too_close_to_tell": 2}, "mean_difference": -17.2, "mean_absolute_difference_as_percent_of_the_mean_size": 29.7, "mean_absolute_difference_in_changes_between_members_as_percent_of_their_mean_size": 39.6}, "LC-ωPBE-D3(BJ) against ωB97M-V": {"on_each_member's_sign": {"agree": 9, "disagree": 0}, "on_each_pair's_order": {"agree": 33, "disagree": 0, "too_close_to_tell": 3}, "mean_difference": -8.58, "mean_absolute_difference_as_percent_of_the_mean_size": 20.3, "mean_absolute_difference_in_changes_between_members_as_percent_of_their_mean_size": 35.4}, "ωB97M-V in C-PCM against ωB97M-V": {"on_each_member's_sign": {"agree": 9, "disagree": 0}, "on_each_pair's_order": {"agree": 32, "disagree": 1, "too_close_to_tell": 3}, "mean_difference": -10.7, "mean_absolute_difference_as_percent_of_the_mean_size": 18.2, "mean_absolute_difference_in_changes_between_members_as_percent_of_their_mean_size": 18.9}}}, {"quantity": "the free energy of the whole reaction with the neutral reagent, between separate molecules with no explicit water at 25 °C, in kJ/mol", "methods_and_checks": ["Each cluster is a free molecule, whose name gives the bond that breaks after a dash, or as atoms 1 and 2 of its SMILES, and one step's rate isn't a film's etch rate. The functionals' values are def2-TZVPD single points by PySCF 2.15.1, in SMD water unless another continuum is named, on B3LYP-D4's structures, which a learned potential proposed, and with B3LYP-D4's vibrations. Any CCSD(T) is Psi4 1.11's DLPNO, with MP2's correction to the basis limit and ωB97M-V's solvation. The separate reactants are the cluster alone, and the etchant with its waters, each at 1 mol/L but for water, which is pure.", "Against eight measured equilibria, ωB97M-V's net reactions are 28 kJ/mol (109%) too favourable for the four in which HF replaces a borate's OH, and 6 (47%) off on average for the rest.", {"for": ["HF"], "about": "Against the NBS tables (Wagman et al., J. Phys. Chem. Ref. Data 11, Suppl. 2, 1982), ωB97M-V in SMD hydrates a lone HF 14 kJ/mol (43%) too weakly, and a water 4 kJ/mol (16%) too strongly, which by itself makes the side with HF too high."}], "members": [{"member": "water", "ωB97M-V": 31.1, "PBE0-D3(BJ)": 42.5, "r²SCAN-D4": 32.6, "LC-ωPBE-D3(BJ)": 28.6, "CCSD(T)": 29.8, "ωB97M-V in C-PCM": 34.1}, {"member": "HF", "ωB97M-V": -4.7, "PBE0-D3(BJ)": 8.3, "r²SCAN-D4": -4.0, "LC-ωPBE-D3(BJ)": -9.6, "CCSD(T)": -2.7, "ωB97M-V in C-PCM": 1.9}, {"member": "H₃PO₄", "ωB97M-V": -8.6, "PBE0-D3(BJ)": 0.4, "r²SCAN-D4": -6.6, "LC-ωPBE-D3(BJ)": -14.6, "CCSD(T)": -10.7, "ωB97M-V in C-PCM": -6.9}, {"member": "HCl", "ωB97M-V": -50.0, "PBE0-D3(BJ)": -42.5, "r²SCAN-D4": -47.2, "LC-ωPBE-D3(BJ)": -51.2, "CCSD(T)": -51.1, "ωB97M-V in C-PCM": -46.0}, {"member": "HBr", "ωB97M-V": -63.6, "PBE0-D3(BJ)": -57.8, "r²SCAN-D4": -60.8, "LC-ωPBE-D3(BJ)": -64.9, "CCSD(T)": -65.2, "ωB97M-V in C-PCM": -60.0}, {"member": "H₂O₂, as an oxidant", "ωB97M-V": -284.4, "PBE0-D3(BJ)": -269.6, "r²SCAN-D4": -276.4, "LC-ωPBE-D3(BJ)": -288.5, "CCSD(T)": -294.8, "ωB97M-V in C-PCM": -276.4}, {"member": "Br₂, as an oxidant", "ωB97M-V": -179.2, "PBE0-D3(BJ)": -172.2, "r²SCAN-D4": -175.8, "LC-ωPBE-D3(BJ)": -183.1, "CCSD(T)": -177.7, "ωB97M-V in C-PCM": -174.6}], "agreement": {"margin": 4.0, "all methods": {"on_each_member's_sign": {"agree": 5, "disagree": 1, "too_close_to_tell": 1}, "on_each_pair's_order": {"agree": 20, "disagree": 0, "too_close_to_tell": 1}}, "PBE0-D3(BJ) against ωB97M-V": {"on_each_member's_sign": {"agree": 5, "disagree": 1, "too_close_to_tell": 1}, "on_each_pair's_order": {"agree": 20, "disagree": 0, "too_close_to_tell": 1}, "mean_difference": 9.79, "mean_absolute_difference_as_percent_of_the_mean_size": 11.0, "mean_absolute_difference_in_changes_between_members_as_percent_of_their_mean_size": 3.2}, "r²SCAN-D4 against ωB97M-V": {"on_each_member's_sign": {"agree": 6, "disagree": 0, "too_close_to_tell": 1}, "on_each_pair's_order": {"agree": 20, "disagree": 0, "too_close_to_tell": 1}, "mean_difference": 3.03, "mean_absolute_difference_as_percent_of_the_mean_size": 3.4, "mean_absolute_difference_in_changes_between_members_as_percent_of_their_mean_size": 2.0}, "LC-ωPBE-D3(BJ) against ωB97M-V": {"on_each_member's_sign": {"agree": 7, "disagree": 0}, "on_each_pair's_order": {"agree": 20, "disagree": 0, "too_close_to_tell": 1}, "mean_difference": -3.41, "mean_absolute_difference_as_percent_of_the_mean_size": 3.8, "mean_absolute_difference_in_changes_between_members_as_percent_of_their_mean_size": 1.7}, "CCSD(T) against ωB97M-V": {"on_each_member's_sign": {"agree": 6, "disagree": 0, "too_close_to_tell": 1}, "on_each_pair's_order": {"agree": 20, "disagree": 0, "too_close_to_tell": 1}, "mean_difference": -1.86, "mean_absolute_difference_as_percent_of_the_mean_size": 3.2, "mean_absolute_difference_in_changes_between_members_as_percent_of_their_mean_size": 3.3}, "ωB97M-V in C-PCM against ωB97M-V": {"on_each_member's_sign": {"agree": 6, "disagree": 0, "too_close_to_tell": 1}, "on_each_pair's_order": {"agree": 20, "disagree": 0, "too_close_to_tell": 1}, "mean_difference": 4.5, "mean_absolute_difference_as_percent_of_the_mean_size": 5.1, "mean_absolute_difference_in_changes_between_members_as_percent_of_their_mean_size": 2.0}}}]}